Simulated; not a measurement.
{"formula": "MgMnCu4", "space_group": "F-43m", "property": "Bader charges", "method": {"name": "r²SCAN, with Bader's analysis of the density", "program": "our DFT code", "known_error": "In our tests on over 100 crystals, our DFT code's and VASP's mean charges of an element differed by 0.01 e in the median, and by about 0.3 e at most, in perchlorates, where our DFT code's match a calculation with all the electrons."}, "notes": ["A Bader charge is not an oxidation state: in a salt it's usually smaller, and in an alloy it also counts how the atoms share the space.", "Our own script averages the atoms' charges, and gives any maximum of the density on a bond between two like atoms of a non-metal or metalloid to those atoms.", "Electrons between the atoms, as in an electride, count as an atom's unless the density has a maximum there.", "The remaining notes are on the crystal's structure and ground state.", "r²SCAN can give a metal moments that are too large, or that the real one lacks, and can choose the wrong order."], "values": {"mean_charges_e": {"Mg": 1.59, "Mn": 0.5, "Cu": -0.52}, "mean_basin_volumes_Å3": {"Mg": 5.8, "Mn": 14.9, "Cu": 15.1}}, "structure": {"cell": {"a": 6.869}, "sites": [["Mg", "4a", 0, 0, 0], ["Mn", "4c", 0.25, 0.25, 0.25], ["Cu", "16e", 0.6249, 0.6249, 0.6249]], "relaxed_in": "r²SCAN", "starting_structure": "a calculated one from the Alexandria database"}, "ground_state": {"method": "r²SCAN", "program": "our DFT code", "energy_above_hull_meV_per_atom": 26, "magnetic_order": "ferromagnetic"}, "run_times": {"this_property": ["Our DFT code, r²SCAN single point with Bader charges (6 atoms, 12×12×12 k-mesh, spin-polarised): 73 s on 4 vCPUs (AMD EPYC)."]}}